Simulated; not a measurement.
{"material": "amorphous SiO₂/largely crystalline HfO₂ with an oxide layer of 75% Ta and 25% Cs", "family": "dipole layers between amorphous silica and largely crystalline hafnia", "design": {"dopant": "Ta", "codopant": "Cs", "share": 25}, "added_cations_1e14_per_cm2": {"Cs": 1.81, "Ta": 5.44}, "method": "Learned potentials made this structure. NEP89 quenched the two films, and PET-MAD relaxed them, and then, with every mass set to 25 u, melted the middle of the stack at 5000 K, held it at 3200 K for 4.5 ps, cooled it to 1400 K in 9 ps and then to 100 K, and relaxed it. r²SCAN at 500 eV (PAW, Γ point, dipole correction) then relaxed it for up to 12 steps, towards 0.12 eV/Å. Atoms tagged 0 stayed where the potentials put them, and those tagged 2 moved as one body. The undoped stacks' and crystalline oxides' values were calculated beforehand in the DFT code, with the same PAW files. A threshold shift is the vacuum step of a blank, which is the same stack with a layer of HfO₂, less this stack's.", "check_against_measurements": "This method missed its check: for six elements, differences between mean shifts were 0.32 V off, where 0.25 was allowed and predicting no change gives 0.44. That supports a large change's direction, and not its size. The other quantities are unchecked. No measured shift was compared for Cs.", "limits": "There is no silicon channel, gate metal or fixed charge, and the layer was put at the interface by hand. The potentials have no explicit long-range electrostatics. PET-MAD's energies favour large dipoles more than r²SCAN's do, so it probably exaggerates differences between layers. The slab's free faces can set its gap. The melt's height is fixed by an assumed volume for each oxide, which the added thickness mostly repeats.", "note": "This is one small glass. Its step scatters from glass to glass by 0.6 to 1.2 V, depending on the layer, so only the mean of many is a prediction. A state's shares are as the DFT code divides it among the atoms, and another division would give other shares.", "zero_of_the_shifts": "The blank only adds HfO₂ to HfO₂, which should shift nothing, yet its vacuum step lies 0.26 ± 0.05 V from that of the stack with no layer, for an unknown cause. So the zero of these shifts is unsure by about that much, and those from the blank were mostly more negative than the measured ones.", "threshold_shift_of_all_cells_V": {"mean": -0.837, "standard_error": 0.093, "cells": 128, "mean_from_the_stack_with_no_layer": -0.572}, "r2SCAN": {"vacuum_step_hafnia_less_silica_eV": -1.883, "slab_gap_eV": 1.293, "highest_filled_state_shares": {"O": 0.31, "Si": 0.01, "Hf": 0.01, "Ta": 0.67, "Cs": 0.0}, "lowest_empty_state_shares": {"O": 0.39, "Si": 0.0, "Hf": 0.57, "Ta": 0.04, "Cs": 0.0}, "threshold_shift_V": 0.338, "largest_force_left_eV_per_angstrom": 1.678, "dopants": {"Cs": {"effective_coordination_number": 8.6, "oxygen_bond_angstrom": 3.241, "share_of_its_oxygens_on_Si": 0.75, "share_of_its_oxygens_on_Hf": 0.25}, "Ta": {"effective_coordination_number": 4.61, "oxygen_bond_angstrom": 1.938, "share_of_its_oxygens_on_Si": 0.4, "share_of_its_oxygens_on_Hf": 0.44}}, "Si_O_Si_bridges": 41, "oxygens_on_one_Si": 15, "O_O_bonds": 1}, "structure_from_the_learned_potentials": {"cell_angstrom": [10.5, 10.5, 30.0], "elements": "O Si Si Si O O O Si O O O O O O O Si O O Si Si O O Si O O Si O O Si O Si O Si O Si O O O Si O O O O O Si Si O O O Si O O O O Si O O Si O O O O O Si O Si O Si Si Si O O O O O Hf O Hf O O Hf Hf Hf Hf Hf O O O Hf O O O O Hf O Hf O O O O O O O O O O O O O Hf O Hf Hf O Hf Hf O O O O Hf Hf O O O Hf O O Hf O Hf Hf Hf O O O Hf O O O O Hf O O O Ta Cs O O O O Ta O Cs Ta O O O O O Ta O O O Ta O Ta O", "tags": "111010100110101011000100100011101000011111101111011010101000010100111010111121111111212121222221221212221222122122211111211122211122221122122121111111111111111111111111", "positions_angstrom": [[10.33, 5.955, 16.123], [8.336, 8.146, 11.006], [10.388, 6.972, 14.783], [6.634, 8.382, 7.527], [4.984, 3.754, 13.552], [3.826, 2.789, 8.842], [9.468, 9.606, 11.413], [9.465, 2.589, 8.294], [0.504, 2.255, 7.831], [10.128, 3.739, 12.234], [0.134, 4.993, 9.974], [0.215, 10.23, 7.788], [7.262, 8.431, 12.338], [9.564, 5.928, 6.107], [8.048, 9.166, 9.661], [0.152, 10.073, 6.153], [1.556, 2.852, 10.465], [5.917, 4.56, 11.24], [8.408, 1.641, 5.858], [4.251, 2.934, 7.302], [5.741, 6.997, 7.528], [1.632, 9.142, 11.828], [5.97, 5.375, 7.449], [7.142, 5.053, 6.386], [7.34, 6.791, 10.467], [5.689, 0.572, 6.12], [8.088, 7.968, 6.983], [10.138, 7.206, 8.418], [0.1, 3.562, 10.69], [9.593, 8.33, 15.038], [6.132, 5.784, 10.18], [8.391, 1.663, 7.492], [3.162, 3.123, 10.35], [6.766, 9.087, 8.969], [2.854, 0.858, 6.165], [1.548, 0.157, 5.493], [4.211, 0.313, 5.45], [1.053, 0.402, 9.972], [0.214, 6.606, 9.803], [7.652, 4.331, 13.061], [4.691, 6.635, 10.084], [0.633, 0.892, 12.491], [3.206, 4.689, 10.637], [4.683, 4.481, 7.003], [0.442, 10.222, 11.325], [6.049, 7.859, 13.285], [9.713, 6.024, 13.608], [9.487, 2.584, 9.932], [3.076, 2.492, 6.24], [6.098, 4.723, 12.827], [1.857, 6.882, 9.841], [6.43, 4.784, 8.885], [9.755, 7.241, 10.946], [9.149, 4.119, 7.898], [9.234, 4.48, 13.372], [2.651, 0.53, 7.776], [2.978, 6.808, 12.135], [9.586, 7.378, 6.884], [9.504, 0.503, 5.459], [8.792, 3.213, 5.459], [6.974, 1.133, 5.269], [3.898, 2.303, 11.614], [6.045, 9.573, 6.614], [4.013, 2.442, 13.289], [5.433, 1.809, 7.156], [8.686, 4.574, 6.404], [1.459, 7.316, 14.325], [5.238, 0.604, 15.627], [3.178, 6.29, 10.603], [1.196, 0.878, 8.409], [6.784, 0.184, 15.41], [10.424, 8.464, 5.987], [4.964, 0.078, 20.672], [3.122, 2.662, 19.01], [1.509, 3.291, 21.094], [8.683, 6.821, 19.479], [10.225, 1.362, 22.916], [3.347, 3.959, 20.574], [4.954, 2.719, 21.005], [2.973, 5.676, 19.499], [5.079, 1.449, 18.963], [10.161, 3.84, 20.545], [10.291, 9.443, 20.671], [6.801, 9.447, 20.544], [6.725, 5.141, 24.304], [0.097, 5.538, 19.458], [4.976, 9.093, 24.669], [4.841, 8.049, 21.084], [4.977, 7.725, 23.198], [0.033, 2.212, 19.214], [3.221, 3.891, 22.718], [6.725, 6.609, 22.91], [10.228, 3.89, 22.721], [10.225, 5.14, 24.307], [3.223, 1.361, 22.913], [8.407, 1.538, 18.858], [4.972, 3.844, 24.669], [1.478, 9.09, 24.67], [3.364, 0.208, 18.618], [10.224, 6.609, 22.914], [6.655, 2.792, 18.998], [1.477, 3.843, 24.681], [1.474, 1.032, 24.731], [8.475, 1.036, 24.73], [7.299, 5.336, 15.59], [8.471, 6.288, 24.728], [6.732, 3.888, 22.721], [4.976, 1.034, 24.723], [8.063, 5.974, 17.778], [4.976, 2.475, 23.197], [6.732, 9.138, 22.715], [8.597, 9.95, 15.853], [1.474, 7.724, 23.196], [1.474, 6.286, 24.728], [8.476, 7.727, 23.196], [1.468, 7.001, 19.128], [6.692, 0.226, 18.913], [10.219, 8.149, 19.091], [8.504, 2.668, 20.971], [1.543, 7.974, 20.984], [10.225, 10.387, 24.301], [3.229, 9.592, 20.678], [1.439, 0.078, 20.349], [8.347, 5.183, 20.584], [3.227, 6.61, 22.914], [6.727, 10.39, 24.3], [10.227, 9.139, 22.714], [6.752, 7.717, 19.433], [6.776, 3.894, 20.654], [8.552, 8.089, 21.115], [1.474, 2.477, 23.205], [8.477, 2.479, 23.203], [3.224, 10.386, 24.3], [8.48, 3.844, 24.68], [8.658, 0.054, 20.411], [5.262, 5.187, 20.378], [3.224, 5.139, 24.305], [6.729, 1.361, 22.911], [7.78, 8.488, 17.086], [4.977, 6.286, 24.731], [8.478, 9.093, 24.671], [4.869, 6.872, 19.434], [3.224, 9.138, 22.713], [3.344, 8.314, 19.05], [2.136, 10.004, 14.345], [2.875, 9.244, 17.29], [3.039, 4.767, 15.994], [8.835, 3.314, 17.638], [1.314, 10.21, 17.398], [5.051, 1.573, 16.921], [10.027, 0.714, 14.986], [1.623, 1.483, 18.33], [4.24, 9.776, 16.075], [6.723, 1.181, 10.527], [8.89, 4.655, 16.402], [5.179, 6.802, 17.392], [2.497, 2.538, 13.903], [9.082, 0.403, 17.486], [5.75, 6.265, 13.134], [6.478, 7.926, 14.86], [2.612, 8.338, 13.177], [2.007, 7.563, 17.203], [4.558, 8.613, 13.216], [9.437, 3.719, 14.81], [6.82, 7.042, 16.498], [4.706, 1.238, 14.174], [1.164, 1.07, 14.262], [1.566, 2.134, 16.668]]}, "structure_after_r2SCAN": {"cell_angstrom": [10.5, 10.5, 30.0], "elements": "O Si Si Si O O O Si O O O O O O O Si O O Si Si O O Si O O Si O O Si O Si O Si O Si O O O Si O O O O O Si Si O O O Si O O O O Si O O Si O O O O O Si O Si O Si Si Si O O O O O Hf O Hf O O Hf Hf Hf Hf Hf O O O Hf O O O O Hf O Hf O O O O O O O O O O O O O Hf O Hf Hf O Hf Hf O O O O Hf Hf O O O Hf O O Hf O Hf Hf Hf O O O Hf O O O O Hf O O O Ta Cs O O O O Ta O Cs Ta O O O O O Ta O O O Ta O Ta O", "tags": "111010100110101011000100100011101000011111101111011010101000010100111010111121111111212121222221221212221222122122211111211122211122221122122121111111111111111111111111", "positions_angstrom": [[10.309, 6.292, 15.889], [8.47, 8.247, 10.878], [10.399, 7.157, 14.415], [6.634, 8.382, 7.527], [5.054, 3.956, 13.499], [3.826, 2.789, 8.842], [9.616, 9.712, 11.316], [9.465, 2.589, 8.294], [0.504, 2.255, 7.831], [10.213, 3.759, 12.214], [0.178, 5.047, 9.963], [0.215, 10.23, 7.788], [7.416, 8.583, 12.142], [9.564, 5.928, 6.107], [8.103, 9.245, 9.552], [0.152, 10.073, 6.153], [1.619, 2.924, 10.461], [5.975, 4.723, 11.226], [8.408, 1.641, 5.858], [4.251, 2.934, 7.302], [5.741, 6.997, 7.528], [1.776, 9.292, 11.889], [5.97, 5.375, 7.449], [7.142, 5.053, 6.386], [7.472, 6.842, 10.34], [5.689, 0.572, 6.12], [8.088, 7.968, 6.983], [10.138, 7.206, 8.418], [0.162, 3.606, 10.662], [9.683, 8.554, 14.594], [6.208, 5.886, 10.12], [8.391, 1.663, 7.492], [3.214, 3.218, 10.302], [6.766, 9.087, 8.969], [2.854, 0.858, 6.165], [1.548, 0.157, 5.493], [4.211, 0.313, 5.45], [1.148, 0.465, 9.966], [0.301, 6.656, 9.791], [7.706, 4.214, 12.962], [4.774, 6.741, 10.048], [0.807, 1.037, 12.469], [3.269, 4.783, 10.533], [4.683, 4.481, 7.003], [0.601, 10.327, 11.37], [6.229, 8.052, 13.111], [9.632, 6.093, 13.413], [9.533, 2.624, 9.93], [3.076, 2.492, 6.24], [6.216, 4.864, 12.792], [1.928, 6.953, 9.867], [6.43, 4.784, 8.885], [9.868, 7.34, 10.919], [9.149, 4.119, 7.898], [9.264, 4.518, 13.278], [2.651, 0.53, 7.776], [3.189, 6.799, 12.179], [9.586, 7.378, 6.884], [9.504, 0.503, 5.459], [8.792, 3.213, 5.459], [6.974, 1.133, 5.269], [4.052, 2.445, 11.497], [6.045, 9.573, 6.614], [4.161, 2.611, 13.139], [5.433, 1.809, 7.156], [8.686, 4.574, 6.404], [1.438, 7.304, 13.987], [5.528, 0.87, 15.329], [3.278, 6.378, 10.625], [1.196, 0.878, 8.409], [7.092, 0.517, 15.125], [10.424, 8.464, 5.987], [5.199, 0.51, 20.224], [3.288, 3.103, 18.432], [1.667, 3.766, 20.511], [8.863, 7.329, 18.884], [10.43, 1.882, 22.337], [3.515, 4.361, 19.975], [5.176, 3.163, 20.436], [3.102, 6.119, 19.065], [5.247, 1.883, 18.515], [10.33, 4.248, 19.809], [10.494, 9.934, 20.098], [6.928, 9.857, 20.001], [6.93, 5.661, 23.725], [0.245, 6.019, 18.851], [5.181, 9.613, 24.09], [5.028, 8.505, 20.528], [5.181, 8.245, 22.619], [0.289, 2.35, 18.789], [3.425, 4.41, 22.14], [6.93, 7.129, 22.331], [10.433, 4.41, 22.142], [10.429, 5.659, 23.728], [3.428, 1.881, 22.334], [8.602, 1.868, 18.482], [5.177, 4.364, 24.09], [1.682, 9.61, 24.091], [3.631, 0.669, 18.261], [10.429, 7.129, 22.335], [6.899, 3.202, 18.448], [1.682, 4.363, 24.102], [1.679, 1.552, 24.152], [8.68, 1.556, 24.151], [7.508, 5.631, 15.265], [8.676, 6.808, 24.149], [6.937, 4.408, 22.142], [5.181, 1.554, 24.144], [7.934, 6.035, 17.579], [5.18, 2.995, 22.618], [6.937, 9.658, 22.136], [8.789, 10.128, 15.592], [1.679, 8.244, 22.617], [1.678, 6.806, 24.149], [8.68, 8.246, 22.617], [1.647, 7.473, 18.579], [6.864, 0.615, 18.403], [10.422, 8.637, 18.564], [8.695, 3.13, 20.443], [1.732, 8.483, 20.454], [10.43, 10.906, 23.722], [3.45, 10.005, 20.006], [1.655, 0.516, 19.853], [8.574, 5.671, 20.066], [3.431, 7.13, 22.335], [6.932, 10.91, 23.721], [10.432, 9.659, 22.135], [6.866, 8.126, 18.896], [7.008, 4.412, 20.039], [8.744, 8.516, 20.54], [1.679, 2.997, 22.626], [8.682, 2.999, 22.624], [3.429, 10.906, 23.721], [8.685, 4.364, 24.101], [8.777, 0.491, 20.038], [5.414, 5.592, 19.807], [3.429, 5.659, 23.726], [6.933, 1.881, 22.332], [8.248, 8.474, 16.87], [5.181, 6.806, 24.152], [8.683, 9.613, 24.092], [4.964, 7.285, 18.9], [3.429, 9.658, 22.134], [3.516, 8.681, 18.412], [2.292, 10.224, 14.447], [3.007, 9.309, 16.258], [3.1, 4.973, 15.676], [9.312, 3.832, 17.721], [1.556, 10.402, 17.139], [5.284, 1.99, 16.475], [10.098, 0.909, 14.758], [1.834, 1.586, 17.866], [4.696, 10.021, 15.807], [6.929, 1.056, 11.007], [9.043, 4.954, 16.265], [5.281, 7.02, 16.889], [2.657, 2.71, 13.713], [9.3, 0.607, 17.218], [6.047, 6.431, 13.132], [6.736, 8.315, 14.65], [2.831, 8.408, 13.186], [2.109, 7.679, 16.667], [4.773, 8.763, 12.951], [9.525, 3.86, 14.767], [6.989, 7.25, 16.177], [4.946, 1.377, 13.852], [1.318, 1.328, 14.27], [1.685, 2.256, 16.12]]}, "run_times": ["melt and quench of 2 cells with the learned potential PET-MAD, 64 runs (168 atoms): 2,110 to 6,771 s each on 4 vCPUs (AMD EPYC, Intel Xeon).", "r²SCAN relaxation, 128 runs (168 atoms): 144 to 1,174 s each on 16 vCPUs (AMD EPYC, Intel Xeon).", "HSE06 single point, 4 runs (168 atoms): 467 to 1,101 s each on 16 vCPUs (AMD EPYC)."]}